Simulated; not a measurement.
{"formula": "V6AuGa", "space_group": "Pm-3", "property": "magnetic ground state among collinear orders", "method": {"name": "r²SCAN", "program": "dft", "known_error": "On metals of V to Ni other than oxides and halides in our tests, it told rightly whether a magnet has a net moment or is an antiferromagnet in 82 of 96, made strong magnets' net moments 14% too large on average, and gave moments to 13 of 22 that have no magnetic order. Its competing phases and elements may have used any of our builds. Put on one zero, their energies agreed within 0.13 meV per atom in nine of ten, but about one magnetic run in fifty ended in another state."}, "notes": ["The moments are spins alone, and a site's is that within a sphere whose radius is about 0.4 of its atom's shortest bond.", "The values with spin–orbit coupling rest on a further run, with no atom moved and the spins started along c. All the others leave it out.", "Plain r²SCAN's moments in the antiferromagnetic metals that we tested were about right where the measured ones are large, but 1 to 2 μB too high where those are about 2 μB or less. Plain r²SCAN also gives moments, small or large, to many metals that have no magnetic order."], "caution": "Some of these results are doubtful; see the notes after them.", "values": {"magnetic_order": "antiferromagnetic", "kind_of_order_is_decided_in_this_method": true, "net_moment_μB_per_formula_unit": 0.0, "site_moments_μB": {"V": [1.09, -1.09]}, "with_spin_orbit": {"sizes_of_spin_moments_μB": {"V": 1.09}}, "without_it_on_the_same_k_points": {"sizes_of_spin_moments_μB": {"V": 1.1}}, "list_of_orders": [{"order": "the ground state's order (spins opposed in all of the V–V pairs at 2.37 Å and half at 2.94 Å)", "energy_meV_per_magnetic_atom": -12.5}, {"order": "spins opposed in 2/3 of the V–V pairs at 2.37 Å and 1/3 at 2.94 Å (0.4 to 1.1 μB on V)", "energy_meV_per_magnetic_atom": -6.6}, {"order": "spins opposed in 2/3 of the V–V pairs at 2.37 Å and 2/3 at 2.94 Å (0.4 to 1.0 μB on V)", "energy_meV_per_magnetic_atom": -5.9}, {"order": "spins opposed in 2/3 of the V–V pairs at 2.37 Å and half at 2.94 Å (0.4 to 1.0 μB on V)", "energy_meV_per_magnetic_atom": -4.6}, {"order": "parallel spins (0.4 μB on V)", "energy_meV_per_magnetic_atom": 0}]}, "structure": {"cell": {"a": 4.845}, "sites": [["V", "6f", 0.2522, 0, 0.5], ["Au", "1a", 0, 0, 0], ["Ga", "1b", 0.5, 0.5, 0.5]], "relaxed_in": "r²SCAN", "starting_structure": "a calculated one from the Open Quantum Materials Database"}, "ground_state": {"method": "r²SCAN", "program": "dft", "energy_above_hull_meV_per_atom": 16}, "notes_on_the_results": {"notes": ["By their coarse meshes of k-points, the list's energies can be several meV off.", "Spins are opposed in all of the V–V pairs at 2.40 Å and in all at 2.44 Å. The spins form alternating (111) layers, 1.4 Å apart.", "This is the lowest state found from 14 collinear starts. The list's distances and energies, per V, are from rougher runs with fewer k-points, on the structure relaxed from parallel spins. With the two compared states relaxed and with the full k-points, this state lies 22 meV per V below parallel spins. The list leaves out further states, from −0.8 up.", "In its magnetic order, a distortion strains the crystal by up to 1.1% and shifts atoms by up to 0.03 Å, which is averaged out in the structure that is given."]}}